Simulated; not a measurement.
{"formula": "CuMnP2O7", "space_group": "C2", "property": "refractive index and optical absorption", "method": {"name": "r²SCAN+U by independent particles, moved to HSE06's gap, without excitons, local fields, phonons or spin–orbit coupling", "program": "dft", "known_error": "We have no test on magnets, and in our tests on 54 other crystals with direct gaps over 1.2 eV, it missed the refractive index measured below the gap by 3% on average."}, "notes": ["HSE06 can hold up moments and open a false gap in a compound that is really a metal, as many with one d electron or a mixed valence are.", "The onsets share the error of HSE06's gap. In our tests on 44 magnetic insulators of 3d metals, HSE06 missed the measured gap, mostly an edge of absorption, by 0.7 eV on average, and was usually too wide.", "The remaining notes are on the crystal's structure and ground state.", "r²SCAN binds monovalent Cu in oxides too weakly against divalent Cu and the metal, by about 0.1 eV for each Cu atom in our test against measurement. So it makes Cu₂O unstable against CuO and Cu, though the real one is stable.", "r²SCAN+U can choose the wrong magnetic order, or give one to a crystal that really has none."], "caution": "Some of these results are doubtful; see the notes after them.", "structure": {"cell": {"a": 6.745, "b": 8.393, "c": 4.53, "beta": 106.49}, "sites": [["Cu", "2a", 0, 0, 0], ["Mn", "2a", 0, 0.3825, 0], ["P", "4c", 0.209, 0.6932, 0.4079], ["O", "2b", 0, 0.6932, 0.5], ["O", "4c", 0.1217, 0.1874, 0.2835], ["O", "4c", 0.2147, 0.8474, 0.2308], ["O", "4c", 0.2144, 0.5466, 0.2183]], "relaxed_in": "r²SCAN+U (U = 1.7 eV on Mn)", "starting_structure": "a calculated one from the Open Quantum Materials Database"}, "values": {"refractive_index_at_long_wavelengths": 1.9, "electronic_permittivity": 3.62, "refractive_index_at_589_nm": 2.78, "refractive_index_at_589_nm_by_polarisation": {"at 17° from c": 1.78, "at 33° from a": 1.91, "along b": 4.06}, "birefringence_at_long_wavelengths": 0.486, "birefringence_at_589_nm": 2.277, "abbe_number": null, "onset_of_direct_absorption_at_1_per_μm_eV": 2.21, "onset_above_band_gap_eV": 0.04, "onset_of_direct_absorption_at_10_per_μm_eV": 2.21, "direct_absorption_at_589_nm_per_μm": 0, "efficiency_of_an_ideal_solar_cell_0.5_μm_thick_by_direct_absorption_percent": 12.6}, "ground_state": {"method": "r²SCAN+U", "program": "dft", "energy_above_hull_meV_per_atom": 30, "magnetic_order": "antiferromagnetic"}, "notes_on_the_results": {"notes": ["Every transition is moved up by 1.66 eV, which makes the least direct gap 2.21 eV, as in HSE06. The band gap in HSE06 is 2.17 eV, and without phonons nothing is absorbed between the two.", "The transition across r²SCAN+U's least direct gap is weak: its Kane energy 2|p|²/m is 0.09 eV, as a mean over polarisations. No transition at that point up to 3.0 eV higher has a mean Kane energy of 1 eV. But absorption is strong just above that gap, so the transition across the least direct gap doesn't describe the edge.", "Some polarisation reaches 1 per μm at 2.21 eV, and at 2.35 eV all of them do, a spread of 0.14 eV. The first polarisation lies along b and the last perpendicular to the ab plane, 90° apart.", "Up to 9 eV, the mean ε₂, smoothed, has peaks of 0.21 at 2.9 eV, 1.2 at 4.1 eV and 0.54 at 6.0 eV.", "The mean index doesn't rise from 656 nm to 486, where it is 2.25 and 0.95, so it has no Abbe number.", "Sunlight (AM1.5G) offers 11.2 mA/cm² above the band gap of 2.17 eV, of which a film 500 nm thick on a mirror, with no reflection at its front, absorbs 7.3. With only the radiative loss of a perfect absorber with that gap, a film's efficiency would be 12.6%. That is as uncertain as the absorption near the edge.", "The shift exceeds the gap that it corrects, so the strength of the absorption near the edge is uncertain. Where that absorption is strong, the index is uncertain too, even at long wavelengths. In a magnet one shift for all transitions is crude, and those within an ion's own shell, which colour many such crystals, are missing.", "The remaining notes are on the crystal's structure and ground state.", "The crystal lies 30 meV per atom above another structure of this formula, one built by analogy with a form of ZnMnP₂O₇, in space group P2_1/c.", "The crystal has moments on Cu, which has no U, and in our tests on such compounds the gap in r²SCAN+U was typically a third of HSE06's."]}, "run_times": {"this_property": ["HSE06 single point with band energies (22 atoms, 30 k-points, bands at 5 k-points, spin-polarised): 91 s on 16 vCPUs (AMD EPYC).", "r²SCAN+U single point with independent-particle optics, 2 runs (22 atoms, 384 k-points, spin-polarised): 74 s (1 k-point for the optics, 38 empty bands) and 37 min (68 empty bands) on 16 vCPUs (AMD EPYC).", "Together these used 11 vCPU-hours."]}}